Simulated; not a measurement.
{"formula": "Cs2Ga2As2O", "space_group": "C2/m", "property": "lattice thermal conductivity", "of": {"temperature_K": 300}, "method": {"name": "the phonons' Boltzmann equation with three-phonon, four-phonon and isotope scattering, and wave-like tunnelling between branches, on forces from r²SCAN+rVV10", "program": "The DFT code, phono3py 4.13 and FourPhonon 1.3, with our own scripts for the force constants", "known_error": "In our test of r²SCAN near 300 K on 44 crystals that are bonded in three dimensions, it lay typically 13% above single crystals' measured values and 50% above polycrystals', and one in ten was off by a factor of 2."}, "notes": ["The crystal is taken as perfectly ordered, and any mixing of its elements on one kind of site, as in a solid solution, would usually lower the conductivity, and greatly if their masses differ widely.", "The conductivity is a mean over directions, for the perfect lattice as it is at 0 K, whether or not that survives to this temperature.", "The force constants were fitted to the forces in 206 randomly displaced supercells, with Born charges found by perturbation theory with r²SCAN.", "The strongest bonds set the cubic forces' share, which says little of a loosely held atom.", "The carriers' medians are weighted by the heat that each mode carries, and that of the free path needn't be the product of the other two. These medians follow whichever modes still carry the heat, so more scattering can raise them.", "The carriers' speed along a direction is only its part that way, and the figures that name no direction are of the mean.", "Branches are counted from the lowest at each wavevector.", "The phonons' mesh has 1,530 wavevectors, and a listed mode's share of the heat is that of all its equivalent wavevectors together. The modes nearest Γ also stand for the longer waves that the mesh misses, so their shares, and those of the lowest frequencies, depend on the mesh.", "Tunnelling between branches is in the conductivity, and is left out of the shares of the heat and of the medians.", "Wavevectors q are in the reciprocal axes of the conventional cell.", "The remaining notes are on the crystal's structure and ground state.", "The gap in r²SCAN+rVV10 is typically 20 to 30% too narrow, by our tests."], "caution": "Some of these results are doubtful; see the notes after them.", "values": {"conductivity_W_per_m_K": 2.4, "conductivity_by_axis_W_per_m_K": {"a": 3.2, "b": 3.0, "c": 1.7}, "principal_conductivities_W_per_m_K": [1.1, 3.0, 3.2], "isotopically_pure_conductivity_W_per_m_K": 2.4, "conductivity_in_100_nm_grains_W_per_m_K": 1.7, "conductivity_by_axis_within_one_100_nm_grain_W_per_m_K": {"a": 2.3, "b": 2.2, "c": 1.2}, "frequency_below_which_heat_is_carried_in_100_nm_grains_cm-1": {"50%": 47, "90%": 134}, "percent_of_heat_by_the_lowest_three_branches_in_100_nm_grains": 59, "lattice_thermal_diffusivity_mm2_per_s": 1.6, "isochoric_heat_capacity_MJ_per_m3_K": 1.49, "heat_carriers": {"median_free_path_nm": 26, "median_speed_km_per_s": 1.8, "median_lifetime_ps": 14, "percent_of_heat_capacity_that_carries_half_the_heat": 1.4}, "heat_carriers_along_the_best_direction": {"median_speed_km_per_s": 1.5, "median_lifetime_ps": 14, "percent_of_heat_capacity_that_carries_half_the_heat": 0.82}, "heat_carriers_along_the_worst_direction": {"median_speed_km_per_s": 1.1, "median_lifetime_ps": 22, "percent_of_heat_capacity_that_carries_half_the_heat": 0.33}, "frequency_below_which_heat_is_carried_cm-1": {"50%": 37, "90%": 123}, "percent_of_heat_by_frequency_cm-1": {"0 to 20": 17, "20 to 40": 37, "40 to 60": 17, "60 to 80": 8, "80 to 100": 6, "100 to 120": 4, "120 to 140": 4, "140 to 160": 1, "160 to 180": 1, "180 to 200": 1, "over 200": 4}, "percent_of_heat_by_branch": {"1": 22, "2": 22, "3": 26, "4": 3, "5": 2, "6": 3, "7 to 21": 22}, "modes_that_carry_the_most_heat": [{"branch": 3, "at": "q = (0, 1/17, 0)", "equivalent_wavevectors": 2, "frequency_cm-1": 18, "speed_km_per_s": 3.5, "lifetime_ps": 140, "percent_of_heat": 3.7}, {"branch": 3, "at": "q = (1/5, 0, −1/9)", "equivalent_wavevectors": 2, "frequency_cm-1": 27, "speed_km_per_s": 4.7, "lifetime_ps": 42, "percent_of_heat": 2.3}, {"branch": 3, "at": "q = (1/5, 0, 0)", "equivalent_wavevectors": 2, "frequency_cm-1": 26, "speed_km_per_s": 4.5, "lifetime_ps": 42, "percent_of_heat": 2.1}, {"branch": 3, "at": "q = (1/5, 1/17, −1/9)", "equivalent_wavevectors": 4, "frequency_cm-1": 30, "speed_km_per_s": 4.2, "lifetime_ps": 27, "percent_of_heat": 2.0}, {"branch": 3, "at": "q = (1/5, 1/17, 0)", "equivalent_wavevectors": 4, "frequency_cm-1": 30, "speed_km_per_s": 3.9, "lifetime_ps": 28, "percent_of_heat": 1.7}, {"branch": 2, "at": "q = (1/5, 1/17, −1/9)", "equivalent_wavevectors": 4, "frequency_cm-1": 19, "speed_km_per_s": 2.6, "lifetime_ps": 51, "percent_of_heat": 1.4}, {"branch": 1, "at": "q = (0, 0, 1/9)", "equivalent_wavevectors": 2, "frequency_cm-1": 9, "speed_km_per_s": 1.8, "lifetime_ps": 180, "percent_of_heat": 1.2}, {"branch": 1, "at": "q = (0, 1/17, 1/9)", "equivalent_wavevectors": 4, "frequency_cm-1": 12, "speed_km_per_s": 1.6, "lifetime_ps": 110, "percent_of_heat": 1.2}], "heat_capacity_weighted_anharmonic_linewidth_percent_of_frequency": 2.4, "cubic_forces_at_classical_thermal_displacements_percent_of_harmonic": 22, "four_phonon_percent_of_heat_carrying_phonons_scattering": 11, "tunnelling_percent_of_conductivity": 4}, "structure": {"cell": {"a": 12.29, "b": 4.085, "c": 8.435, "beta": 120.85}, "sites": [["Cs", "4i", 0.4369, 0, 0.6701], ["Ga", "4i", 0.1676, 0, 0.0522], ["As", "4i", 0.2063, 0, 0.7826], ["O", "2a", 0, 0, 0]], "relaxed_in": "r²SCAN+rVV10", "starting_structure": "a calculated one from the Alexandria database"}, "ground_state": {"method": "r²SCAN+rVV10", "program": "dft", "energy_above_hull_meV_per_atom": 5, "magnetic_order": "none"}, "notes_on_the_results": {"notes": ["The direction of the lowest principal value lies 2° from the normal to a and b.", "The conductivity would be 18% higher without four-phonon scattering, and 1% lower in the relaxation-time approximation.", "Our own correction for the longest sound waves, which phono3py's mesh samples poorly, gives 10% of the conductivity.", "The grains' walls are taken to scatter every phonon. The conductivity in grains includes 0.10 W/(m K) of tunnelling, which was calculated again with the walls' scattering added to the modes' widths. The values by axis within one grain include tunnelling.", "Tunnelling isn't calculated again for the mean values without four-phonon scattering and with one isotope of each element, but is held at 0.09 W/(m K).", "By the fitted force constants, the lowest optical mode at Γ is 53 cm⁻¹, moving the atoms mostly along b, with 100% of its kinetic energy on Cs; and the lowest mode of the waves that double the cell, at q = (0, 0, 1/2), is 29 cm⁻¹, moving the atoms mostly along a, with 41% of its kinetic energy on Cs, 28% on As and 28% on Ga. Under 40 cm⁻¹ the fit can be off by tens of cm⁻¹, and can hide a weak instability. A mode can be low because its atoms are heavy, so these shares needn't show which atom is held most loosely.", "A separate calculation of its harmonic spectrum, by frozen waves, found no imaginary mode at its own wavevectors."]}, "run_times": {"this_property": ["Drawing of randomly displaced supercells: 1 s on 4 vCPUs (AMD EPYC).", "r²SCAN+rVV10 single point, 144 runs: from 4 s (21 atoms, 18 k-points) to 26 s (35 atoms, 2×2×2 k-mesh) on 16 vCPUs, summing to 23 min.", "r²SCAN+rVV10 single point, 66 runs: from 12 s (21 atoms, 12 k-points) to 34 s (28 atoms, 2×2×2 k-mesh) on 4 vCPUs (Intel Xeon), summing to 25 min.", "r²SCAN DFPT permittivity and Born charges with their ground state (7 atoms, 135 k-points, further k-points of its own for the field's response): 32 s on 16 vCPUs (AMD EPYC).", "phono3py and FourPhonon, phonon Boltzmann transport with three-phonon scattering and randomly sampled four-phonon processes, after a fit of force constants to given forces (7 atoms, 1,530 three-phonon q-points): 7.2 min on 16 vCPUs (Intel Xeon).", "Together these used 10 vCPU-hours."]}}